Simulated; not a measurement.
{"formula": "La2NBr2F", "space_group": "Ibam", "property": "point defect", "of": {"defect": "Zr on La's site"}, "method": {"name": "DD-RSH-CAM supercell at one k-point, with the atoms held where r²SCAN left them after a search in PBEsol, and corrected for its size", "program": "VASP 6.6.1, with our DFT code for the band gap and the permittivities, and pydefect 0.10.1 for the correction", "known_error": "Seventeen donors' levels were 0.19 eV from measured ones on average, but the six deeper than 0.1 eV were 0.4 off and the worst 1.7."}, "notes": ["Charges from +1 to −1 were calculated, in a supercell of 60 atoms whose images lie 12.0 Å apart. There, at one mean-value k-point, away from Γ, VASP relaxed twelve defect structures with PBEsol, and then, with r²SCAN, the best at each charge that the defect held. A relaxation stops, often at its first step in the second functional, once it is predicted to gain under 4 meV more in the first or 8 meV in the second, and that gain is counted. One that runs out of steps may have up to 50 meV left. The size correction (after Kumagai and Oba) uses a static permittivity of 12.2 to 18.1 by axis.", "VASP then ran DD-RSH-CAM on four of the defect's structures and on the perfect cell, with the atoms held. Those are the states that were stable in r²SCAN or might become so, with any other spin that lay lowest in PBEsol but that neither of the two could hold, and the hybrid hasn't tested any other charge. The valence-band top is the perfect cell's highest level, moved by r²SCAN's step from its k-point to the true top, and the gap of 4.6 eV is DD-RSH-CAM's by our DFT code. DD-RSH-CAM's share of exact exchange falls from 100% at short range to 22% at long range, which is the inverse of the crystal's electronic permittivity, and is half way between at 0.4 Å.", "Where Zr has a partly filled d or f shell, its levels are less sure, since its structures and spins come from semilocal functionals, and a hybrid too can misplace such a shell. Much of the conduction-band bottom lies on La, whose 4f levels r²SCAN misplaces, so the defect's levels are less sure than usual.", "Only the nearest neighbours are listed, so longer bonds may be left out.", "In our tests on seven alkali halides, DD-RSH-CAM's gap was within 0.45 eV of the measured one in five, and 0.8 and 1.3 eV too wide in the two fluorides. So this gap may be too wide, and levels may lie nearer one edge or both than is given.", "The remaining notes are on the crystal's structure and ground state.", "The gap of a halide in r²SCAN is typically 25 to 35% too narrow, by our tests."], "values": {"host_band_gap_eV": 4.56, "stable_charges": [1, 0], "further_charges_may_be_stable": true, "transition_levels": [{"charges": "+1/0", "above_valence_band_eV": 3.68, "below_conduction_band_eV": 0.88}]}, "structure": {"cell": {"a": 6.016, "b": 14.862, "c": 5.983}, "sites": [["La", "8j", 0.2154, 0.0838, 0], ["N", "4a", 0, 0, 0.25], ["Br", "8j", 0.2323, 0.3193, 0], ["F", "4b", 0.5, 0, 0.25]], "relaxed_in": "r²SCAN", "starting_structure": "a calculated one, made by putting other elements into a structure from the Materials Project or the Crystallography Open Database and relaxing it with the learned potential PET-OMat"}, "ground_state": {"method": "r²SCAN", "program": "our DFT code", "energy_above_hull_meV_per_atom": 0, "magnetic_order": "none"}, "notes_on_the_results": {"notes": ["As the Fermi level rises through the gap, the defect's charge goes from +1 to 0. (+1/0) lies 3.68 eV above the valence-band top and 0.88 eV below the conduction-band bottom. No negative state was found to be stable in the gap (but no starting structure put a second electron into the first one's distortion).", "Counting from the valence-band top, the study from r²SCAN's energies, in HSE06's gap of 3.8 eV, has (+1/0) at 3.01 eV. That puts (+1/0) 0.76 eV below HSE06's conduction-band bottom. That study's energy at a charge of 0 isn't plain r²SCAN's, whose self-interaction tends to spread a carrier. The trapped electron's energy is taken from its orbital, as calculated in the same structure without that carrier.", "At a charge of +1, it has 2 N at 1.96 Å, 2 F at 2.38 Å and 3 Br at 2.92 to 3.48 Å, where La had 2 N at 2.34 Å, 2 F at 2.59 Å and 3 Br at 3.24 to 3.34 Å, and lies 0.5 Å off the site. At a charge of 0, with one unpaired electron and 83% of the atoms' spin on one Zr, it has 2 N at 2.03 Å and 2 F at 2.34 Å, where La had 2 N at 2.34 Å, 2 F at 2.59 Å and 3 Br at 3.24 to 3.34 Å (of which 3 Br are now 3.54 to 3.59 Å away), and lies 0.5 Å off the site.", "With self-interaction taken out, the study in r²SCAN traps an electron 0.76 eV from the conduction-band bottom, at a charge of 0. Methods can differ by half an eV or more on such a carrier, even on one structure."]}, "run_times": {"this_property": ["Our DFT code, r²SCAN DFPT permittivity and Born charges with their ground state (12 atoms, 32 k-points, further k-points of its own for the field's response): 28 s on 16 vCPUs (Intel Xeon).", "Our DFT code, RPA@r²SCAN dielectric matrix at one q-point with its ground state (12 atoms, 4 k-points, 1,116 empty bands, 150 eV screening cutoff): 41 s on 16 vCPUs (Intel Xeon).", "Our DFT code, DD-RSH-CAM single point (12 atoms, 32 k-points): 54 s on 16 vCPUs (Intel Xeon).", "Our DFT code, DD-RSH-CAM's screened stand-in single point with band energies (12 atoms, 32 k-points, bands at 1 k-point): 2.2 min on 16 vCPUs (Intel Xeon).", "Our DFT code, r²SCAN single point (12 atoms, 32 k-points): 9 s on 4 vCPUs (Intel Xeon).", "Our DFT code, HSE06 single point with band energies (12 atoms, 32 k-points, bands at 1 k-point): 82 s on 16 vCPUs (Intel Xeon).", "Our DFT code, r²SCAN single point with band energies (12 atoms, 64 k-points, bands at 4 k-points): 17 s on 4 vCPUs (Intel Xeon).", "Our DFT code, r²SCAN DFPT Γ-point phonons, permittivity and Born charges with their ground state (12 atoms, 32 k-points, further k-points of its own for the field's response): 37 s on 16 vCPUs (Intel Xeon).", "pydefect, finite-size charge corrections, 20 runs: 1 to 3 s each on 4 vCPUs, summing to 40 s.", "Its runs, timed or not, include those on the perfect crystal, and the semilocal search for the defect's structures."]}}